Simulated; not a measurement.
{"formula": "Pd2Pt3Ga", "space_group": "C2/m", "property": "Bader charges", "method": {"name": "r²SCAN, with Bader's analysis of the density", "program": "our DFT code", "known_error": "In our tests on over 100 crystals, our DFT code's and VASP's mean charges of an element differed by 0.01 e in the median, and by about 0.3 e at most, in perchlorates, where our DFT code's match a calculation with all the electrons."}, "notes": ["Sites are numbered by element in the order of the structure's list, and are given only where an element's atoms differ by 0.05 e or more.", "A Bader charge is not an oxidation state: in a salt it's usually smaller, and in an alloy it also counts how the atoms share the space.", "Our own script averages the atoms' charges, and gives any maximum of the density on a bond between two like atoms of a non-metal or metalloid to those atoms.", "Electrons between the atoms, as in an electride, count as an atom's unless the density has a maximum there.", "The values leave out spin–orbit coupling."], "values": {"mean_charges_e": {"Pd": 0.01, "Pt": -0.29, "Ga": 0.87}, "charges_of_unlike_sites_e": {"Pd1": 0.05, "Pd2": -0.12, "Pd3": 0.05}, "mean_basin_volumes_Å3": {"Pd": 14.7, "Pt": 16.6, "Ga": 10.6}}, "structure": {"cell": {"a": 4.864, "b": 8.434, "c": 8.916, "beta": 100.49}, "sites": [["Pd", "2a", 0, 0, 0], ["Pd", "2d", 0, 0.5, 0.5], ["Pd", "4g", 0, 0.3341, 0], ["Pt", "4i", 0.2376, 0, 0.7393], ["Pt", "8j", 0.2489, 0.1713, 0.2605], ["Ga", "4h", 0, 0.1671, 0.5]], "relaxed_in": "r²SCAN", "starting_structure": "a calculated one from the Alexandria database"}, "ground_state": {"method": "r²SCAN", "program": "our DFT code", "energy_above_hull_meV_per_atom": 70, "magnetic_order": "none"}, "run_times": {"this_property": ["Our DFT code, r²SCAN single point with Bader charges (12 atoms, 480 k-points): 28 s on 16 vCPUs (Intel Xeon)."]}}